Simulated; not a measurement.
{"formula": "NbIr", "space_group": "P4/mmm", "property": "relaxed structure and ground state", "method": {"name": "LDA", "program": "dft", "in_general": "The crystal is relaxed with density functional theory in a plane-wave PAW code, using LDA, the local density approximation, with spin. DFT starts from a learned potential's guess (PET-MAD or PET-OMat) where that lies near the starting structure, and from the starting structure too where the guess goes far. A few collinear magnetic orders are tried wherever a moment survives, and the relaxation keeps the starting symmetry unless such an order lowers it. All this is at 0 K, for perfectly ordered crystals, without zero-point energy, spin–orbit coupling, a Hubbard U or long-range dispersion forces.", "caveats": ["Its PAW files were made for PBE, and in tests two programs' LDA formation energies typically differed by 0.01 eV per atom, and by 0.02 in oxides."]}, "values": {"volume_Å3_per_atom": 15.29, "density_g_per_cm3": 15.48, "formation_energy_eV_per_atom": -0.536, "band_gap_eV": 0.0, "magnetic_order": "none"}, "structure": {"cell": {"a": 2.824, "c": 3.836}, "sites": [["Nb", "1a", 0, 0, 0], ["Ir", "1d", 0.5, 0.5, 0.5]], "relaxed_in": "LDA", "starting_structure": "a measured one from the Crystallography Open Database", "before_relaxation": {"space_group": "P4/mmm", "cell": {"a": 2.848, "c": 3.863}, "sites": [["Nb", "1a", 0, 0, 0], ["Ir", "1d", 0.5, 0.5, 0.5]]}}, "measured": ["Measured at an unlisted temperature: a = 2.848 Å and c = 3.863 Å (Giessen and Grant, Acta Crystallographica, 1964; COD 2310164). The relaxed volume is 2.4% smaller."], "notes_on_the_results": {"notes": ["Relaxed NbIr: space group P4/mmm, 2 atoms in the primitive cell, 15.29 Å³ per atom, 15.48 g/cm³", "Neighbours: Nb has 8 Ir at 2.77 Å and 4 Nb at 2.82 Å [cuboctahedron]. Ir has 8 Nb at 2.77 Å and 4 Ir at 2.82 Å [cuboctahedron].", "Formation energy: −0.536 eV per atom, from bcc Nb (space group Im-3m) and fcc Ir (space group Fm-3m).", "Magnetism: no moments. No lower state came from starting with parallel or opposed spins.", "Band gap (LDA): none, so it is a metal. The density of states at the Fermi level, averaged over about 0.1 eV, is 0.78 per eV per atom."]}, "run_times": {"this_calculation": ["LDA single point, 10 runs: from 3 s (2 atoms, 1,694 k-points, light settings) to 7 s (4 atoms, 864 k-points, spin-polarised, light settings) on 4 vCPUs, summing to 44 s.", "LDA relaxation, 2 runs (2 atoms): 7 s (2,916 k-points, 5 steps) and 10 s (6,936 k-points, 4 steps) on 4 vCPUs (Intel Xeon).", "LDA single point with band energies (2 atoms, 1,372 k-points, bands at 591 k-points): 8 s on 4 vCPUs (Intel Xeon).", "Together these used 4.6 vCPU-minutes."]}}